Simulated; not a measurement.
{"formula": "LaOF", "space_group": "P4/nmm", "property": "point defect", "of": {"defect": "interstitial H"}, "method": {"name": "DD-RSH-CAM supercell at one k-point, with the atoms held where r²SCAN left them after a search in PBEsol, and corrected for its size", "program": "VASP 6.6.1, with our DFT code for the band gap and the permittivities, and pydefect 0.10.1 for the correction", "known_error": "Hydrogen's levels were 0.13 eV from measured ones on average in eight semiconductors, though in wide gaps it came out deep where a shallow state is also seen."}, "notes": ["Charges from +1 to −1 were calculated, in a supercell of 48 atoms whose images lie 10.0 Å apart. There, at one mean-value k-point, away from Γ, VASP relaxed eleven defect structures with PBEsol, and then, with r²SCAN, the best at each charge that the defect held. A relaxation stops, often at its first step in the second functional, once it is predicted to gain under 4 meV more in the first or 8 meV in the second, and that gain is counted. One that runs out of steps may have up to 50 meV left. The size correction (after Kumagai and Oba) uses a static permittivity of 11.1 to 15.7 by axis.", "Only its likeliest places were calculated, so a lower one may have been missed. Only the nearest neighbours are listed, so longer bonds may be left out.", "In our tests on nine oxides of Zn, Cd or main-group metals, DD-RSH-CAM's gap was always wider than the measured one, by 0.7 eV on average. So this gap may be too wide, and levels may lie nearer one edge or both than is given.", "The remaining notes are on the crystal's structure and ground state.", "The gap in r²SCAN is typically 20 to 30% too narrow, by our tests."], "caution": "Some of these results are doubtful; see the notes after them.", "structure": {"origin_choice": 2, "cell": {"a": 4.076, "c": 5.827}, "sites": [["La", "2c", 0.25, 0.25, 0.2156], ["O", "2a", 0.75, 0.25, 0], ["F", "2b", 0.75, 0.25, 0.5]], "relaxed_in": "r²SCAN", "starting_structure": "a calculated one from the Materials Project"}, "values": {"host_band_gap_eV": 8.06, "stable_charges": [1, -1], "transition_levels": [{"charges": "+1/-1", "above_valence_band_eV": 4.74, "below_conduction_band_eV": 3.31}]}, "ground_state": {"method": "r²SCAN", "program": "our DFT code", "energy_above_hull_meV_per_atom": 0, "magnetic_order": "none"}, "notes_on_the_results": {"notes": ["VASP then ran DD-RSH-CAM on three of the defect's structures and on the perfect cell, with the atoms held. Those are the states that were stable in r²SCAN or might become so, and the hybrid hasn't tested any other charge. The valence-band top is the perfect cell's highest level, moved by r²SCAN's step from its k-point to the true top, and the gap of 8.1 eV is DD-RSH-CAM's by our DFT code. DD-RSH-CAM's share of exact exchange falls from 100% at short range to 30% at long range, which is the inverse of the crystal's electronic permittivity, and is half way between at 0.3 Å.", "As the Fermi level rises through the gap, the defect's charge goes from +1 to −1. (+1/−1) lies 4.74 eV above the valence-band top and 3.31 eV below the conduction-band bottom. It takes more than one electron at once (negative U), and there the charge 0 lies 1.23 eV higher.", "Counting from the valence-band top, the study from r²SCAN's energies, in HSE06's gap of 6.4 eV, has (+1/−1) at 3.43 eV. That puts (+1/−1) 2.93 eV below HSE06's conduction-band bottom.", "At a charge of +1, it has 1 O at 0.97 Å. At a charge of −1, it has 4 F at 2.60 Å, 4 O at 2.61 Å and 6 La at 2.65 to 3.04 Å.", "Much of the conduction-band bottom lies on La, whose 4f levels r²SCAN misplaces, so the defect's levels are less sure than usual."]}, "run_times": {"this_property": ["Our DFT code, r²SCAN DFPT permittivity and Born charges with their ground state (6 atoms, 96 k-points, further k-points of its own for the field's response): 10 s on 4 vCPUs (Intel Xeon).", "Our DFT code, RPA@r²SCAN dielectric matrix at one q-point with its ground state (6 atoms, 4 k-points, 869 empty bands, 150 eV screening cutoff): 10 s on 4 vCPUs (AMD EPYC).", "Our DFT code, DD-RSH-CAM single point (6 atoms, 64 k-points): 12 s on 16 vCPUs (AMD EPYC).", "Our DFT code, DD-RSH-CAM's screened stand-in single point with band energies (6 atoms, 64 k-points, bands at 4 k-points): 28 s on 16 vCPUs (AMD EPYC).", "Our DFT code, r²SCAN single point (6 atoms, 96 k-points): 8 s on 4 vCPUs (Intel Xeon).", "Our DFT code, HSE06 single point with band energies (6 atoms, 64 k-points, bands at 4 k-points): 23 s on 16 vCPUs (AMD EPYC).", "Our DFT code, r²SCAN single point with band energies (6 atoms, 245 k-points, bands at 4 k-points): 9 s on 4 vCPUs (Intel Xeon).", "Our DFT code, r²SCAN DFPT Γ-point phonons, permittivity and Born charges with their ground state (6 atoms, 96 k-points, further k-points of its own for the field's response): 34 s on 4 vCPUs (Intel Xeon).", "pydefect, finite-size charge corrections, 13 runs: 2 to 3 s each on 4 vCPUs, summing to 34 s.", "Its runs, timed or not, include those on the perfect crystal, and the semilocal search for the defect's structures."]}}